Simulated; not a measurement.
{"formula": "Sr5Rh2Bi", "space_group": "I4/mcm", "property": "orbital make-up of the electronic states", "method": {"name": "r²SCAN, with Löwdin's projections of the states", "program": "our DFT code", "known_error": "In our tests on 61 crystals, our DFT code and VASP agreed within 0.05 eV on a centre and 1 point on a share nine times in ten, but another choice of orbitals often changes a share by 10 to 60% of itself, and typically moves a centre by 0.1 eV, or by 0.3 for an early metal's d and 0.7 for a metal's p."}, "notes": ["Our DFT code projects the states on free atoms' orbitals, made orthogonal by Löwdin's method, and our own script averages over energy, so counts and shares are approximate.", "A shell's centre is the mean energy of the middle 80% of its filled states, over all its element's atoms, and its marks are the means around their 10% and 90% points. Its count includes its share of the bonds, so a formally empty shell has one too.", "Energies are from the Fermi level, and states are counted down to −12 eV, or −17 for Bi 6s and Bi 6p. A shell may have gaps between its marks, so its centre is a mean and needn't be a level. Weight in a distant band can pull a mark far out, and the centre too.", "Densities of states are of both spins, and are converged to about 5%, except beside narrow peaks and in dips. Those at the Fermi level are averaged over about 0.1 eV, so beside a steep edge they take in its tail.", "The rest of the states lies in shells that aren't named, such as most elements' outer s, or in no orbital, as between the atoms. Most metals' empty p shells aren't projected on, so their neighbours' counts and shares take in part of that weight.", "The empty d shell of Sr is projected on for the shares, and not for the counts.", "The d shell of Sr is wide enough to take in part of the neighbours' states, so its weight at the Fermi level can be too high.", "These states are calculated without spin–orbit coupling, which would split Bi 6p."], "structure": {"cell": {"a": 8.21, "c": 15.432}, "sites": [["Sr", "4c", 0, 0, 0], ["Sr", "16l", 0.1715, 0.6715, 0.1305], ["Rh", "8h", 0.3851, 0.8851, 0], ["Bi", "4a", 0, 0, 0.25]], "relaxed_in": "r²SCAN", "starting_structure": "a calculated one, made by putting other elements into a structure from the Materials Project or the Crystallography Open Database and relaxing it with the learned potential PET-OMat"}, "values": {"filled_shells": {"Rh 4d": {"electrons_per_atom": 9.0, "centre_eV": -1.62, "lower_mark_eV": -2.4, "upper_mark_eV": -0.8}, "Bi 6s": {"electrons_per_atom": 1.9, "centre_eV": -10.83, "lower_mark_eV": -10.9, "upper_mark_eV": -9.7}, "Bi 6p": {"electrons_per_atom": 4.8, "centre_eV": -2.31, "lower_mark_eV": -3.0, "upper_mark_eV": -1.3}}, "states_at_the_fermi_level_per_eV_per_atom": 0.49, "mean_states_per_eV_per_atom_in_ranges_from_the_fermi_level": {"−1.5 to 0 eV": 0.95, "−0.3 to 0 eV": 0.33, "0 to 0.3 eV": 0.5, "0 to 1.5 eV": 0.68}, "shares_at_the_fermi_level_percent": {"Sr 4d": 48, "Rh 4d": 14, "Bi 6p": 6, "Bi 6s": 1, "the rest": 31}, "states_at_the_fermi_level_per_eV_per_atom_of_its_element": {"Sr 4d": 0.37, "Rh 4d": 0.28, "Bi 6s": 0.039, "Bi 6p": 0.23}}, "ground_state": {"method": "r²SCAN", "program": "our DFT code", "energy_above_hull_meV_per_atom": 0, "magnetic_order": "none"}, "notes_on_the_results": {"notes": ["Within 1.5 eV of the Fermi level the density of states, per eV and atom and averaged over about 0.1 eV, is highest (2.61) at the lower end of that range. Within 1.5 eV of the Fermi level it is lowest (0.24) at −0.25 eV."]}, "run_times": {"this_property": ["Our DFT code, r²SCAN single point with density of states, 2 runs (16 atoms, 5×5×5 k-mesh, 9×9×9 k-mesh for the density of states): 26 to 27 s each on 16 vCPUs (AMD EPYC).", "Of these, the runs added for the analysis of the shells (methods run: r²SCAN) used 7.2 vCPU-minutes.", "Of these, the runs added for the analysis of the Fermi level (methods run: r²SCAN) used 6.9 vCPU-minutes.", "A calculation may also rest on runs that weren't added for it."]}}